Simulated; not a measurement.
{"fragment": "CH3CHC", "formula": "C3H4", "face": "Co(0001)", "about": "Part of a network of reactions for the thermal atomic layer deposition of Co on itself. The slab was cut from the crystal at rev-vdW-DF2's lattice (a = 2.478, c = 4.003 Å), and is 6.0 Å thick, with its lowest 50% of atoms held. It's a magnet in rev-vdW-DF2, with up to 1.7 μB on an atom, and the learned potentials that proposed its structures take no spin. In rev-vdW-DF2's tests of this slab with Cl, CO and an adatom, a finer k-mesh than the energies' moved an energy of adsorption by up to 0.02 eV (1.2%), a wider cell (where the site was the same) by 0.01 eV (0.7%), and more held layers by 0.02 eV (0.9%), where the percentages are of those energies' mean size. r²SCAN+rVV10 makes the clean slab a stronger magnet than rev-vdW-DF2 does (1.80 μB an atom against 1.67), and can stand apart on it: counted from CH₄ and H₂, it puts a C atom 0.67 eV higher, against at most 0.13 on the pure metals without spin.", "method": "Plane-wave PAW DFT. rev-vdW-DF2 made the structures and vibrations, from starts that learned potentials proposed, and r²SCAN+rVV10, optB88-vdW and RPBE are single points on those structures. optB88-vdW is close kin to rev-vdW-DF2, so their agreement shows little, and RPBE has no dispersion, so it binds large fragments too weakly. A star marks what is adsorbed. Each fragment is alone in its cell on a clean face, where a film that grows is crowded and rough. Energies are electronic, with no zero-point energy unless they say so. The slab is Co64, with its lowest 32 atoms held, in a cell of 0.85 nm² by 22.5 Å, with a dipole correction. Its k-mesh is 2×2 shifted for structures and 3×3 shifted for energies, which are extrapolated from a Gaussian smearing of 0.2 eV. Each energy had a search for lower electronic states. rev-vdW-DF2's also tested for a magnet, and the other methods have spin only where it found one. Free molecules and solids were relaxed in rev-vdW-DF2 too, in cells and meshes of their own, and each method has one cutoff for them and the slab. Atoms count as bonded within 1.22 times the sum of their covalent radii plus 0.1 Å, and hollows of different stacking aren't told apart. Wavenumbers are with the slab held still, so by the reduced mass the stretch of a bond to one of its atoms is too low, by up to about half where that atom is much the lighter.", "search": "The learned potential PET-MAD relaxed 112 starts, which were made by docking it at random sites. It then tried 64 changes to the lowest. Another learned potential relaxed 144 more starts. DFT relaxed 4 of the proposed structures.", "known_errors": ["Against 9 binding energies of H, O and small molecules on Ru, Rh and Ir, derived from measurements, the mean absolute error was 0.33 eV (29% of the mean size) in rev-vdW-DF2, 0.49 (43%) in r²SCAN+rVV10, 0.33 (29%) in optB88-vdW and 0.29 (25%) in RPBE. In rev-vdW-DF2, all of them were too strong. RPBE's error is mostly that of NH₃ and two alkanes, which it binds too weakly or not at all. In rev-vdW-DF2, 7 differences between them of over 0.2 eV (0.61 on average) were 25% off, and 100% had the right sign. So rev-vdW-DF2 missed our pass mark (0.2 eV and 25%, with differences under 50% off and 85% right in sign). Trends between faces are barely tested. No measured case had a halogen, a precursor or a large ligand, or was on Mo or a compound.", "A random 75 early fragments were searched again, about three times as hard and from another seed. In rev-vdW-DF2 that found a state over 0.1 eV lower (3% of a mean formation energy) in 6 of them, by at most 0.8 eV. The larger ones among them had had about 50 to 65 starts on PET-MAD, where later ones have 112."], "first_starts_that_became_something_else_on_PET-MAD": {"CH3CC* + H*": 6}, "formation_energy_eV": {"reaction": "3 CH4(g) → CH3CHC* + 4 H2(g)", "rev-vdW-DF2": 2.45, "r²SCAN+rVV10": 3.01, "optB88-vdW": 2.47, "RPBE": 3.54, "range": "1.09 eV, 38% of their mean size (0.56 eV without RPBE)", "signs": "agree"}, "in_rev-vdW-DF2": {"bonded": "C to 3 Co; C to 1 Co", "bonds_to_the_slab_Å": {"C1–Co(s)": [1.87, 1.88, 1.91], "C2–Co(s)": [2.24]}, "own_bonds_Å": {"C1–C2": 1.39, "C2–H3": 1.1, "C2–C4": 1.51, "C4–H5": 1.1, "C4–H6": 1.1, "C4–H7": 1.1}, "bader_charge_e": -0.5, "bader_charges_e": {"C1": -0.53, "C2": -0.08, "H3": 0.04, "C4": 0.03, "H5": 0.02, "H6": 0.0, "H7": 0.02}, "work_function_eV": {"clean": 5.21, "with_it": 4.7}, "d_band_centre_of_the_bonded_atoms_when_clean_eV": -1.39, "moment_of_the_cell_μB": {"clean": 106.89, "with_it": 105.16}, "largest_move_of_a_slab_atom_Å": 0.09, "wavenumbers_cm-1": "91 105 198 234 250 350 456 547 760 905 996 1037 1215 1341 1383 1410 1440 2908 2962 2992 3002", "poses_and_their_eV_above_it_on_the_structures_mesh": [["C to 3 Co; C to 1 Co", 0.0], ["C to 3 Co; C to 1 Co", 0.06], ["C to 3 Co; C to 1 Co", 0.08]], "structure_Å": "C1 0.00 0.00 1.23; C2 -0.82 -0.50 2.23; H3 -0.56 -1.48 2.66; C4 -1.75 0.33 3.08; H5 -2.69 -0.19 3.27; H6 -1.98 1.30 2.60; H7 -1.28 0.54 4.06; Co(s) -1.31 -0.76 0.06; Co(s) 1.27 -0.73 0.05; Co(s) 0.01 1.46 0.06"}, "run_times": ["a search for a fragment's poses with the learned potential PET-MAD (71 atoms): 538 s on 16 vCPUs (Intel Xeon).", "relaxations with a learned potential, and not DFT (71 atoms): 18 s on one shared H100.", "rev-vdW-DF2 relaxation of a slab, 5 runs (64 to 71 atoms): 82 to 250 s each on 16 vCPUs (AMD EPYC, Intel Xeon).", "rev-vdW-DF2 single point on a slab, with a search for lower electronic states, 3 runs (64 to 71 atoms): 138 to 294 s each on 16 vCPUs (AMD EPYC, Intel Xeon).", "r²SCAN+rVV10 single point on a slab, with a search for lower electronic states, 2 runs (64 to 71 atoms): 241 to 1,061 s each on 16 vCPUs (AMD EPYC, Intel Xeon).", "optB88-vdW single point on a slab, with a search for lower electronic states, 2 runs (64 to 71 atoms): 184 to 277 s each on 16 vCPUs (AMD EPYC, Intel Xeon).", "RPBE single point on a slab, with a search for lower electronic states, 2 runs (64 to 71 atoms): 124 to 150 s each on 16 vCPUs (AMD EPYC).", "rev-vdW-DF2 force constants of an adsorbate by finite differences in the DFT code, 2 runs (71 atoms): 332 to 1,423 s each on 16 vCPUs (AMD EPYC, Intel Xeon)."]}